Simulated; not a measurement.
{"formula": "BiMgZnO4", "space_group": "Imma", "property": "phonon spectrum", "method": {"name": "harmonic phonons by finite displacements in r²SCAN", "program": "Our DFT code for the forces and phonopy 4.13 for the interpolation, with our own scripts for the force constants and sums", "known_error": "In our tests of r²SCAN, 11 of 136 crystals with a measured structure had an imaginary mode, and in 7 crystals whose lowest mode was at 20i to 73i cm⁻¹, VASP's lay within 9 cm⁻¹ of it."}, "notes": ["The force constants are from frozen waves at 5 distinct wavevectors, on a superlattice that is at least 12 Å across.", "The electrons are smeared by 0.15 eV, which weakens any anomaly that comes from the Fermi surface.", "The zone's boundary is listed only where a wave doubles the cell.", "The k-points can move a metal's low modes far: in our tests a denser mesh raised one by half in one metal, and made a large imaginary one real in another.", "The spectrum is that of this magnetic state, and weak moments that the real metal lacks could hide an instability.", "The dispersion's lines are in the reciprocal axes of the conventional cell, and run from Γ up to the wave that doubles the primitive cell. A point with * is interpolated, which is least sure for the lowest branches, and can make a real mode imaginary.", "A negative frequency is an imaginary one.", "Wavevectors q are in the reciprocal axes of the conventional cell.", "The vibrations are calculated without spin–orbit coupling, which can shift them with such heavy atoms.", "The remaining notes are on the crystal's structure and ground state.", "The gap of an oxide of Zn, Cd, In or tetravalent Sn in r²SCAN is often half the real one.", "r²SCAN can choose the wrong magnetic order, or give one to a crystal that really has none."], "caution": "Some of these results are doubtful; see the notes after them.", "structure": {"cell": {"a": 6.204, "b": 6.528, "c": 8.766}, "sites": [["Bi", "4a", 0, 0, 0], ["Mg", "4c", 0.25, 0.25, 0.25], ["Zn", "4e", 0, 0.25, 0.6345], ["O", "8h", 0, 0.0213, 0.2503], ["O", "8i", 0.2487, 0.25, 0.0103]], "relaxed_in": "r²SCAN", "starting_structure": "a calculated one from the Alexandria database"}, "values": {"has_imaginary_modes": true, "most_imaginary_frequency_cm-1": -265, "most_imaginary_at": "q = (0, 0, 1)", "highest_frequency_cm-1": 568, "optical_frequencies_at_gamma_cm-1": [54, 62, 95, 111, 120, 133, 152, 165, 175, 177, 243, 246, 259, 266, 276, 282, 296, 299, 303, 309, 318, 330, 332, 339, 367, 374, 378, 389, 413, 413, 414, 421, 428, 431, 454, 460, 468, 497, 552], "frequencies_at_zone_boundary_cm-1": {"q = (0, 0, 1)": [-265, 66, 73, 82, 113, 115, 120, 130, 137, 142, 152, 158, 178, 189, 206, 240, 246, 263, 274, 285, 293, 296, 296, 317, 321, 326, 347, 370, 373, 389, 396, 397, 397, 404, 420, 438, 444, 466, 469, 489, 515, 564], "q = (1/2, 0, 1/2)": [45, 60, 62, 97, 103, 107, 124, 125, 133, 147, 170, 198, 199, 227, 228, 254, 260, 271, 275, 287, 290, 312, 318, 321, 322, 327, 331, 335, 353, 360, 374, 400, 408, 419, 420, 440, 452, 460, 464, 478, 537, 559], "q = (0, 1/2, 1/2)": [54, 68, 70, 71, 92, 119, 124, 137, 141, 155, 171, 174, 174, 186, 248, 249, 254, 266, 273, 292, 296, 297, 297, 328, 330, 337, 339, 355, 370, 372, 376, 396, 413, 415, 426, 443, 455, 464, 468, 471, 509, 554], "q = (1/2, 1/2, 0)": [73, 73, 78, 78, 118, 118, 135, 135, 155, 155, 167, 167, 215, 215, 232, 232, 259, 259, 290, 290, 305, 305, 317, 317, 340, 340, 346, 346, 363, 363, 368, 368, 420, 420, 428, 428, 443, 443, 469, 469, 550, 550]}, "dispersion_cm-1": {"(ζ, 0, 0)": {"ζ = 0": [0, 0, 0, 54, 62, 95, 111, 120, 133, 152, 165, 175, 177, 243, 246, 259, 266, 276, 282, 296, 299, 303, 309, 318, 330, 332, 339, 367, 374, 378, 389, 413, 413, 414, 421, 428, 431, 454, 460, 468, 497, 552], "ζ = 1/2*": [41, 56, 68, 90, 91, 98, 120, 123, 151, 151, 152, 158, 190, 226, 231, 255, 256, 270, 283, 290, 304, 313, 313, 323, 324, 324, 331, 335, 355, 363, 373, 392, 400, 422, 425, 436, 441, 467, 469, 473, 531, 566], "ζ = 1": [-265, 66, 73, 82, 113, 115, 120, 130, 137, 142, 152, 158, 178, 189, 206, 240, 246, 263, 274, 285, 293, 296, 296, 317, 321, 326, 347, 370, 373, 389, 396, 397, 397, 404, 420, 438, 444, 466, 469, 489, 515, 564]}, "(0, ζ, 0)": {"ζ = 0": [0, 0, 0, 54, 62, 95, 111, 120, 133, 152, 165, 175, 177, 243, 246, 259, 266, 276, 282, 296, 299, 303, 309, 318, 330, 332, 339, 367, 374, 378, 389, 413, 413, 414, 421, 428, 431, 454, 460, 468, 497, 552], "ζ = 1/2*": [55, 62, 76, 87, 105, 109, 119, 125, 143, 149, 151, 163, 170, 173, 248, 249, 249, 270, 283, 290, 293, 296, 300, 322, 330, 337, 343, 352, 363, 374, 394, 399, 412, 414, 423, 436, 447, 459, 464, 468, 530, 546], "ζ = 1": [-265, 66, 73, 82, 113, 115, 120, 130, 137, 142, 152, 158, 178, 189, 206, 240, 246, 263, 274, 285, 293, 296, 296, 317, 321, 326, 347, 370, 373, 389, 396, 397, 397, 404, 420, 438, 444, 466, 469, 489, 515, 564]}, "(0, 0, ζ)": {"ζ = 0": [0, 0, 0, 54, 62, 95, 111, 120, 133, 152, 165, 175, 177, 243, 246, 259, 266, 276, 282, 296, 299, 303, 309, 318, 330, 332, 339, 367, 374, 378, 389, 413, 413, 414, 421, 428, 431, 454, 460, 468, 497, 552], "ζ = 1/2*": [-106, 48, 53, 73, 91, 105, 122, 124, 134, 139, 146, 162, 182, 184, 239, 247, 256, 258, 291, 297, 298, 306, 312, 314, 318, 329, 348, 363, 375, 378, 395, 399, 406, 408, 416, 439, 446, 461, 463, 473, 515, 554], "ζ = 1": [-265, 66, 73, 82, 113, 115, 120, 130, 137, 142, 152, 158, 178, 189, 206, 240, 246, 263, 274, 285, 293, 296, 296, 317, 321, 326, 347, 370, 373, 389, 396, 397, 397, 404, 420, 438, 444, 466, 469, 489, 515, 564]}}, "density_of_states": {"bin_width_cm-1": 40, "percent_of_modes": [0, 7, 6, 11, 7, 3, 9, 12, 11, 9, 9, 10, 1, 4, 0], "percent_imaginary": 0.7}, "mean_frequency_cm-1": null, "zero_point_energy_meV_per_atom": null, "vibrational_entropy_J_per_K_mol_atoms": null, "isochoric_heat_capacity_J_per_K_mol_atoms": null}, "ground_state": {"method": "r²SCAN", "program": "our DFT code", "energy_above_hull_meV_per_atom": 128, "magnetic_order": "antiferromagnetic"}, "notes_on_the_results": {"notes": ["The imaginary modes weren't calculated again with more k-points, although too few can make one where the bands are steep.", "There are imaginary modes at 1 of the 5 wavevectors that were calculated. The lowest calculated mode is 265i cm⁻¹ at the zone-boundary point q = (0, 0, 1). It has 99% of its kinetic energy on O. O moves furthest. So in r²SCAN the crystal would distort at 0 K, but that functional can invent such a mode in a magnetic metal. In our test it gave a stable ferromagnet (hcp Co) a mode of about 250i cm⁻¹ in two codes, where PBEsol has a real one at 266 cm⁻¹.", "The sums over the modes don't count as values, since they need every mode to be real. With every imaginary mode, which is 0.7% of all, taken as a real one of the same size, the sums over the zone give a mean frequency of 287 cm⁻¹, a zero-point energy of 53.3 meV per atom, and at 298 K an entropy of 22.9 and a heat capacity of 20.9 J/(K·mol of atoms). The lowest gap in the spectrum runs from 489 to 497 cm⁻¹.", "It's calculated as a metal, without LO–TO splitting, so if the real crystal has a gap, the top of each band of modes may be too low.", "The forces are those of its calculated antiferromagnetic order at 0 K.", "The remaining notes are on the crystal's structure and ground state.", "By the formula's charges, its Bi has a partly filled s shell, so in the real crystal those ions may split into two valences, and have no moments. In our tests the lowest forms of BaBiO₃, SrBiO₃ and BiO₂ had two Bi sites and no moments."]}, "run_times": {"this_property": ["Our DFT code, r²SCAN single point, 66 runs (spin-polarised): from 10 s (28 atoms, 108 k-points) to 3.7 min (56 atoms, 54 k-points) on 16 vCPUs, summing to 95 min.", "phonopy, phonon spectrum and thermal properties from given force constants (14 atoms): 4 s on 4 vCPUs (AMD EPYC).", "phonopy, phonon density of states from given force constants (14 atoms): 1 s on 4 vCPUs (AMD EPYC).", "phonopy, phonon dispersion from given force constants (14 atoms): 1 s on 4 vCPUs (AMD EPYC).", "Together these used 25 vCPU-hours."]}}